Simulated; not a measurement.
{"formula": "Zn2SnSiP4", "space_group": "I-4", "property": "point defect", "of": {"defect": "Al on Sn's site"}, "method": {"name": "r²SCAN supercell at one k-point, searched from several starting structures in PBEsol, corrected for its size, and set against HSE06's band edges", "program": "VASP 6.6.1, with our DFT code for the band edges and the permittivity, and pydefect 0.10.1 for the correction", "known_error": "Twenty-four acceptors' levels were 0.26 eV from measured ones on average, and mostly too deep; formation energies were 0.5 eV off for Schottky and Frenkel pairs, nearly all in halides, and a like calculation of neutral oxygen vacancies was 0.8 eV off."}, "notes": ["Charges from +1 to −1 were calculated, in a supercell of 48 atoms whose images lie 10.3 Å apart. There, at one mean-value k-point, away from Γ, VASP relaxed ten defect structures with PBEsol, and then, with r²SCAN, the best at each charge that the defect held. A relaxation stops, often at its first step in the second functional, once it is predicted to gain under 4 meV more in the first or 8 meV in the second, and that gain is counted. One that runs out of steps may have up to 50 meV left. The size correction (after Kumagai and Oba) uses a static permittivity of 12.1.", "Only the nearest neighbours are listed, so longer bonds may be left out.", "The remaining notes are on the crystal's structure and ground state.", "The gap in r²SCAN is typically 20 to 30% too narrow, by our tests."], "structure": {"cell": {"a": 5.512, "c": 10.9}, "sites": [["Zn", "2a", 0, 0, 0], ["Zn", "2c", 0, 0.5, 0.25], ["Sn", "2b", 0, 0, 0.5], ["Si", "2d", 0, 0.5, 0.75], ["P", "8g", 0.2284, 0.2482, 0.8667]], "relaxed_in": "r²SCAN", "starting_structure": "a calculated one from the Open Quantum Materials Database"}, "values": {"host_band_gap_eV": 1.95, "stable_charges": [0, -1], "transition_levels": [{"charges": "0/-1", "above_valence_band_eV": 0.04, "below_conduction_band_eV": 1.91, "kind": "shallow acceptor"}], "formation_energy_with_fermi_level_at_valence_band_top_eV": {"+1": 1.25, "0": 0.87, "-1": 0.91}, "formation_energy_with_fermi_level_in_mid_gap_eV": -0.06, "growth_for_these_energies": {"favours_the_defect": "most", "chemical_potentials_from_elements_at_0_K_eV": {"Al": -1.09, "Sn": -0.1}, "in_equilibrium_with": ["the phases into which the crystal would decompose, in its place", "solid ZnSnP₂ from the Materials Project", "solid AlP from the Materials Project", "solid ZnP₂ from the Materials Project", "solid Zn₃P₂ from the Materials Project"]}}, "ground_state": {"method": "r²SCAN", "program": "our DFT code", "energy_above_hull_meV_per_atom": 9, "magnetic_order": "none"}, "notes_on_the_results": {"notes": ["Aligned by the mean electrostatic potential, HSE06's valence-band top lies 0.30 eV below r²SCAN's, and its conduction-band bottom 0.17 eV above r²SCAN's, whose gap is 1.48 eV with the supercell's settings. These values leave out spin–orbit coupling, which narrows the ground state's gap by 0.02 eV. Unless it is said below, a deep level stays put while those edges move, so its depth changes by that edge's shift.", "The level (0/−1) is shallow: no deeper state of its hole was found by a search that began in PBEsol, and a hydrogen-like model with a calculated band mass of 0.44 free-electron masses binds it by roughly 0.041 eV. No positive state was found to be stable in the gap (though the crossing (+1/−1) lies only 0.17 eV inside the valence band).", "At a charge of −1, it has 4 P at 2.37 Å, where Sn had 4 P at 2.51 Å.", "At a charge of +1 it or the atoms near it can rearrange, but the best such structure that was found misses being stable by 0.38 eV where it comes nearest: it has 4 P at 2.29 to 2.37 Å, where Sn had 4 P at 2.51 Å, and lies 0.4 Å off the site, and 2 P atoms have moved 0.9 Å off their sites, and two P have formed a bond of 2.33 Å.", "These energies put the crystal 9 meV per atom above its competing phases of other formulas, which is within the functional's error, so it is taken as level with them, which narrows the chemical potentials' range or fixes them.", "With the Fermi level less than 1.04 eV below the conduction-band bottom its energy is below zero, so it would form until it had pushed the Fermi level back."]}, "run_times": {"this_property": ["Our DFT code, r²SCAN single point (8 atoms, 4×4×4 k-mesh): 6 s on 4 vCPUs (Intel Xeon 6975P-C).", "Our DFT code, HSE06 single point with band energies (8 atoms, 5×5×5 k-mesh, bands at 6 k-points): 51 s on 16 vCPUs (AMD EPYC).", "Our DFT code, r²SCAN single point with band energies (8 atoms, 128 k-points, bands at 4 k-points): 5 s on 4 vCPUs (Intel Xeon 6975P-C).", "Our DFT code, r²SCAN DFPT Γ-point phonons, permittivity and Born charges with their ground state (8 atoms, 5×5×5 k-mesh, further k-points of its own for the field's response): 18 s on 16 vCPUs (AMD EPYC).", "pydefect, finite-size charge corrections, 9 runs: 2 to 3 s each on 4 vCPUs (AMD EPYC), summing to 26 s.", "Its runs, timed or not, include those on the perfect crystal, and any on an element, but not those behind its hull of competing phases."]}}